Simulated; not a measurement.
{"formula": "Ta6FeGa2", "space_group": "P-62m", "property": "plasma frequency and Fermi velocity", "method": {"name": "r²SCAN", "program": "The DFT code and BoltzTraP2 26.3.1", "known_error": "In our tests on 28 metals, its plasma frequencies missed the measured ones by 13% in the median and were mostly too high, most of all in the magnets Fe and FeSn, at 1.7 and 2.6 times the measured."}, "notes": ["BoltzTraP2 interpolated the bands from 132 irreducible k-points. The sums over the Fermi surface are at 300 K, without spin–orbit coupling. The plasma frequency is Drude's, unscreened. All electrons are taken to have one mean free path λ, which isn't calculated. Correlations that make electrons heavier are left out.", "These are the figures of the magnetic order that is given, and can change much with that order.", "The remaining notes are on the crystal's structure and ground state.", "r²SCAN puts the magnetic metals Cr, Fe and Co too low in energy beside many of their compounds, so one that has been made can seem unstable, most of all where that element is among its competing phases."], "caution": "The crystal's structure or ground state is in some doubt; see the notes after the results.", "values": {"plasma_frequency_eV": 3.72, "rms_fermi_velocity_1e5_m_per_s": 4.39, "resistivity_times_mean_free_path_1e-16_ohm_m2": 16.3, "lowest_plasma_frequency_eV": 1.99, "highest_plasma_frequency_eV": 5.8, "resistivity_times_mean_free_path_along_best_axis_1e-16_ohm_m2": 6.79, "resistivity_times_mean_free_path_along_worst_axis_1e-16_ohm_m2": 54.9, "spin_polarisation_of_current_percent": 11}, "structure": {"cell": {"a": 7.205, "c": 3.293}, "sites": [["Ta", "3f", 0.407, 0, 0], ["Ta", "3g", 0.7466, 0, 0.5], ["Fe", "1a", 0, 0, 0], ["Ga", "2d", "1/3", "2/3", 0.5]], "relaxed_in": "r²SCAN", "starting_structure": "a calculated one from the Open Quantum Materials Database"}, "ground_state": {"method": "r²SCAN", "program": "dft", "energy_above_hull_meV_per_atom": 30, "magnetic_order": "ferromagnetic", "kind_of_order_is_decided_in_this_method": false}, "notes_on_the_results": {"notes": ["The plasma frequency is 1.99 eV in the ab plane and 5.80 along c, with a root mean square of 3.72.", "The resistivity times λ is 54.9 × 10⁻¹⁶ Ω m² in the ab plane and 6.79 along c, with a harmonic mean of 16.3.", "The mean plasma frequency is 2.77 eV for the majority spin and 2.49 eV for the minority spin, which add in squares. In these sums the two spins have 0.23 and 0.22 states per eV and atom, with root-mean-square velocities of 4.59 and 4.18 × 10⁵ m/s. With one relaxation time, the current's spin polarisation is 11%, in favour of the majority spin.", "The remaining notes are on the crystal's structure and ground state.", "The magnetic order is undecided, since the lowest states are too close to rank with confidence. DFT often gives a metal weak moments that the real one lacks, so this one's may not be real."]}, "run_times": {"this_property": ["r²SCAN single point with band energies, 3 runs (9 atoms, 720 k-points, spin-polarised): from 25 s (bands at 132 k-points) to 56 s (bands at 320 k-points) on 16 vCPUs (AMD EPYC), summing to 1.8 min.", "BoltzTraP2, band interpolation and Boltzmann transport, 2 runs (9 atoms, 17 bands): 8 s (64 irreducible k-points) and 10 s (132 irreducible k-points) on 4 vCPUs (AMD EPYC).", "Together these used 30 vCPU-minutes."]}}